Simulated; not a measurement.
{"formula": "La2O3", "space_group": "P-3m1", "property": "point defect", "of": {"defect": "interstitial Si"}, "method": {"name": "DD-RSH-CAM supercell at one k-point, with the atoms relaxed from where r²SCAN left them after a search in PBEsol, and corrected for its size, with r²SCAN's changes of energy in a larger supercell of 120 atoms", "program": "VASP 6.6.1, with our DFT code for the band gap and the permittivities, and pydefect 0.10.1 for the correction", "known_error": "This sort of defect wasn't checked systematically, but donors' levels deeper than 0.1 eV were 0.4 eV from measured ones on average, and anion vacancies' 0.2 eV; those tests had no larger supercell and no relaxation in the hybrid. This method failed a later check on impurities of many sorts, though it would have passed without the cases in Ge. It missed 6 of 24 measured levels, and we allowed at most a fifth. With each missed one put at a band edge, it was off by 19% of the gap on average, and a guess of mid-gap by 28%. That leaves out 82 more, which it hadn't settled or hadn't been run for. Of the 17 in hosts other than Ge it missed 3, and was off by 14%, against that guess's 25%."}, "notes": ["Charges from +4 to 0 were calculated, in a supercell of 60 atoms whose images lie 10.0 Å apart. There, at one mean-value k-point, away from Γ, VASP relaxed 22 defect structures with PBEsol, and then, with r²SCAN, the best at each charge that the defect held. A relaxation stops, often at its first step in the second functional, once it is predicted to gain under 4 meV more in the first or 8 meV in the second, and that gain is counted. One that runs out of steps may have up to 50 meV left. The size correction (after Kumagai and Oba) uses a static permittivity of 26 to 27 by axis.", "Each charge's spin was chosen at a k-point that splits degenerate levels, and in PBEsol unless another came close there, so a higher one may be the true one. Only its likeliest places were calculated, so a lower one may have been missed. Only the nearest neighbours are listed, so longer bonds may be left out.", "In our tests on nine oxides of Zn, Cd or main-group metals, DD-RSH-CAM's gap was always wider than the measured one, by 0.7 eV on average. So this gap may be too wide, and levels may lie nearer one edge or both than is given.", "The remaining notes are on the crystal's structure and ground state.", "The gap in r²SCAN is typically 20 to 30% too narrow, by our tests."], "caution": "Some of these results are doubtful; see the notes after them.", "values": {"host_band_gap_eV": 6.29, "stable_charges": [4, 2, 0], "further_charges_may_be_stable": true, "transition_levels": [{"charges": "+4/+2", "above_valence_band_eV": 4.16, "below_conduction_band_eV": 2.14}, {"charges": "+2/0", "above_valence_band_eV": 5.06, "below_conduction_band_eV": 1.23}]}, "structure": {"cell": {"a": 3.935, "c": 6.126}, "sites": [["La", "2d", "1/3", "2/3", 0.2461], ["O", "1a", 0, 0, 0], ["O", "2d", "1/3", "2/3", 0.6461]], "relaxed_in": "r²SCAN", "starting_structure": "a calculated one from the Materials Project"}, "ground_state": {"method": "r²SCAN", "program": "our DFT code", "energy_above_hull_meV_per_atom": 0, "magnetic_order": "none"}, "notes_on_the_results": {"notes": ["VASP then relaxed the perfect cell and five of the defect's structures in DD-RSH-CAM, on the same lattice. The perfect cell's atoms moved by up to 0.01 Å, which gained 0.04 eV, and the defect's structures were given the same moves beforehand. The valence-band top is the perfect cell's highest level, moved by r²SCAN's step from its k-point to the true top. The gap of 6.29 eV is DD-RSH-CAM's by our DFT code on r²SCAN's structure, less the 0.03 eV by which relaxing narrowed it at the cell's k-point. DD-RSH-CAM's share of exact exchange falls from 100% at short range to 22% at long range, which is the inverse of the crystal's electronic permittivity, and is half way between at 0.3 Å.", "With r²SCAN, VASP also relaxed the states that are stable or nearly so in a larger supercell, of 120 atoms whose images lie 13.6 Å apart, and corrected them likewise. That changed their energies by +0.05 eV at +4, +0.02 eV at +3, −0.02 eV at +2, −0.09 eV at +1 and −0.06 eV at 0. DD-RSH-CAM wasn't run in that cell, and its energies at those charges are given the same changes.", "As the Fermi level rises through the gap, the defect's charge goes from +4 to +2, then 0. (+4/+2) lies 4.16 eV above the valence-band top and 2.14 eV below the conduction-band bottom. It takes more than one electron at once (negative U), and there the charge +3 lies 0.71 eV higher. (+2/0) lies 5.06 eV above the valence-band top and 1.23 eV below the conduction-band bottom. It takes more than one electron at once (negative U), and there the charge +1 lies 0.37 eV higher. No negative state was found to be stable in the gap.", "Counting from the valence-band top, the study from r²SCAN's energies, in HSE06's gap of 5.3 eV, has (+4/+2) at 3.07 eV; (+2/0) at 4.17 eV. That puts (+4/+2) 2.22 eV and (+2/0) 1.12 eV below HSE06's conduction-band bottom.", "At a charge of +2, it has 3 O at 1.69 Å, and one La atom has moved 0.8 Å away from it. At a charge of 0, it has 2 O at 1.73 Å. At a charge of +4, it has 4 O at 1.62 Å, and 3 O atoms have moved 0.7 to 0.8 Å towards it.", "The defect's own relaxation in DD-RSH-CAM gained 0.08 eV at +4, 0.07 eV at +3, 0.07 eV at +2, 0.06 eV at +1 and 0.05 eV at 0.", "The following capture's numbers are only for information, and aren't settled, since one of its two states isn't counted as stable. At a charge of 0 the defect can capture a hole from the valence-band top, which frees 4.69 eV. The atoms then move, by 2.1 amu^½ Å in mass-weighted distance, and give 0.79 eV to phonons, so the emission peaks at 3.90 eV. Of that relaxation, 0.36 eV is the correction for the cell's size, mostly for the ions' polarisation beyond it. The motion and its forces are only those within the cell. By the forces that set off that motion, the phonons' mean energy is 60 meV, and so the Huang–Rhys factor is 13. That makes the band 0.51 eV wide at half its height in the cold, and 0.57 eV at 300 K. The two states' parabolas cross 4.8 eV up, which is the classical barrier to capture without light. Any error in DD-RSH-CAM's gap passes into these energies. This capture is at the level (+1/0), 4.69 eV above the valence-band top and 1.60 eV below the conduction-band bottom. That isn't among the levels above, since the state at a charge of +1 misses being stable by 0.37 eV where it comes nearest. In that state, with one unpaired electron and 63% of the atoms' spin on one Si and two La, it has 2 O at 1.68 Å.", "Much of the conduction-band bottom lies on La, whose 4f levels r²SCAN misplaces, so the defect's levels are less sure than usual. No run was made at a negative charge, since the search stops where PBEsol shows no level of the defect's own for more electrons, so such a state isn't ruled out.", "The functionals r²SCAN, HSE06 and DD-RSH-CAM agree that this defect can turn positive (a donor level), and that it is stable at a charge of +4, +2 and 0. A level counts here however deep it is, and needn't dope the crystal. Further charges may be stable in each. Of the levels that can be compared, (+4/+2) differs most: r²SCAN, HSE06 and DD-RSH-CAM put it 58%, 62% and 66% of the way up their gaps, and differ by 8% of the gap. These results aren't independent: each hybrid starts from r²SCAN's structures and spins and tries no other charge, and r²SCAN takes HSE06's band edges."]}, "run_times": {"this_property": ["Our DFT code, r²SCAN DFPT permittivity and Born charges with their ground state (5 atoms, 144 k-points, further k-points of its own for the field's response): 5 s on 16 vCPUs (Intel Xeon).", "Our DFT code, RPA@r²SCAN dielectric matrix at one q-point with its ground state (5 atoms, 9 k-points, 738 empty bands, 150 eV screening cutoff): 7 s on 4 vCPUs (AMD EPYC).", "Our DFT code, DD-RSH-CAM single point (5 atoms, 75 k-points): 6 s on 16 vCPUs (AMD EPYC).", "Our DFT code, DD-RSH-CAM's screened stand-in single point with band energies (5 atoms, 75 k-points, bands at 7 k-points): 91 s on 16 vCPUs (AMD EPYC).", "Our DFT code, r²SCAN single point (5 atoms, 144 k-points): 5 s on 4 vCPUs (AMD EPYC).", "Our DFT code, HSE06 single point with band energies (5 atoms, 75 k-points, bands at 7 k-points): 27 s on 16 vCPUs (AMD EPYC).", "Our DFT code, r²SCAN single point with band energies (5 atoms, 288 k-points, bands at 4 k-points): 5 s on 4 vCPUs (AMD EPYC).", "Our DFT code, r²SCAN DFPT Γ-point phonons, permittivity and Born charges with their ground state (5 atoms, 144 k-points, further k-points of its own for the field's response): 17 s on 4 vCPUs (AMD EPYC).", "pydefect, finite-size charge corrections, 30 runs: 1 to 3 s each on 4 vCPUs, summing to 60 s.", "Its runs, timed or not, include those on the perfect crystal, and the semilocal search for the defect's structures."]}}